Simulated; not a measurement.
{"formula": "Y2Si2O7", "space_group": "P2_1/m", "property": "Raman spectrum", "method": {"name": "harmonic modes at Γ, from force constants, Born charges and Raman tensors by perturbation theory in r²SCAN, with Placzek's formula for a powder's areas at 532 nm and 300 K, off resonance", "program": "The DFT code, with our own scripts for the modes, their symmetries and their areas", "known_error": "In our tests on 40 insulators, half of 110 measured Raman lines were met within 1.4%, and nine in ten within 7%; the line of largest area was the one that is measured strongest in 8 of 10 crystals (whose spectra we took from memory), and no efficiency was set against a measured one."}, "notes": ["Strongest means of largest area. Widths aren't calculated, and a narrow line may stand taller.", "Only a few kinds of bond are examined in naming a mode's motion, so it may also stretch others.", "The remaining notes are on the crystal's structure and ground state.", "A real form can lie above another if it is made at high pressure or temperature. DFT can also misrank two forms, as r²SCAN puts rutile above anatase, and hcp Co above bcc.", "The gap in r²SCAN is typically 20 to 30% too narrow, by our tests."], "caution": "The crystal's structure or ground state is in some doubt; see the notes after the results.", "structure": {"cell": {"a": 5.039, "b": 8.074, "c": 7.342, "beta": 108.82}, "sites": [["Y", "4f", 0.2296, 0.0079, 0.2521], ["Si", "2e", 0.1532, 0.25, 0.5732], ["Si", "2e", 0.7131, 0.25, 0.1326], ["O", "2e", 0.4279, 0.25, 0.1856], ["O", "2e", 0.9288, 0.25, 0.6872], ["O", "2e", 0.9897, 0.25, 0.3354], ["O", "4f", 0.2173, 0.5847, 0.9663], ["O", "4f", 0.3305, 0.0805, 0.5934]], "relaxed_in": "r²SCAN", "starting_structure": "a calculated one from the Materials Project"}, "values": {"lines_allowed_by_symmetry": 33, "strongest_line_cm-1": 915, "strongest_line_percent_of_area": 18, "strongest_line_efficiency_1e-9_per_cm_per_sr": 28, "total_efficiency_1e-9_per_cm_per_sr": 150, "lines": [{"frequency_cm-1": 108, "symmetry": "Bg", "area_percent_of_strongest": 2, "kinetic_energy_and_motion": "Y 86%"}, {"frequency_cm-1": 128, "symmetry": "Ag", "area_percent_of_strongest": 10, "kinetic_energy_and_motion": "Y 71%, O 21%"}, {"frequency_cm-1": 152, "symmetry": "Bg", "area_percent_of_strongest": 7, "kinetic_energy_and_motion": "Y 76%, O 22%"}, {"frequency_cm-1": 168, "symmetry": "Bg", "area_percent_of_strongest": 11, "kinetic_energy_and_motion": "O 79%, Si 17%; turns Si₂O₇ groups"}, {"frequency_cm-1": 173, "symmetry": "Ag", "area_percent_of_strongest": 17, "kinetic_energy_and_motion": "Y 49%, O 32%, Si 19%"}, {"frequency_cm-1": 186, "symmetry": "Bg", "area_percent_of_strongest": 5, "kinetic_energy_and_motion": "O 60%, Si 21%, Y 19%"}, {"frequency_cm-1": 193, "symmetry": "Ag", "area_percent_of_strongest": 9, "kinetic_energy_and_motion": "Y 66%, O 21%"}, {"frequency_cm-1": 203, "symmetry": "Ag", "area_percent_of_strongest": 18, "kinetic_energy_and_motion": "O 67%, Si 17%, Y 16%"}, {"frequency_cm-1": 205, "symmetry": "Bg", "area_percent_of_strongest": "<1", "kinetic_energy_and_motion": "Y 91%"}, {"frequency_cm-1": 231, "symmetry": "Ag", "area_percent_of_strongest": 24, "kinetic_energy_and_motion": "O 71%, Y 18%"}, {"frequency_cm-1": 235, "symmetry": "Bg", "area_percent_of_strongest": 46, "kinetic_energy_and_motion": "O 94%; bends Si₂O₇ groups"}, {"frequency_cm-1": 256, "symmetry": "Ag", "area_percent_of_strongest": 29, "kinetic_energy_and_motion": "O 53%, Y 29%, Si 17%"}, {"frequency_cm-1": 274, "symmetry": "Ag", "area_percent_of_strongest": 19, "kinetic_energy_and_motion": "O 62%, Y 26%"}, {"frequency_cm-1": 289, "symmetry": "Bg", "area_percent_of_strongest": 2, "kinetic_energy_and_motion": "O 84%; bends Si₂O₇ groups"}, {"frequency_cm-1": 337, "symmetry": "Ag", "area_percent_of_strongest": 21, "kinetic_energy_and_motion": "O 79%; bends Si₂O₇ groups"}, {"frequency_cm-1": 368, "symmetry": "Ag", "area_percent_of_strongest": 11, "kinetic_energy_and_motion": "O 80%, Si 17%; bends Si₂O₇ groups"}, {"frequency_cm-1": 370, "symmetry": "Bg", "area_percent_of_strongest": 3, "kinetic_energy_and_motion": "O 83%, Si 16%; turns Si₂O₇ groups"}, {"frequency_cm-1": 389, "symmetry": "Ag", "area_percent_of_strongest": 12, "kinetic_energy_and_motion": "O 96%; bends Si₂O₇ groups"}, {"frequency_cm-1": 394, "symmetry": "Bg", "area_percent_of_strongest": 31, "kinetic_energy_and_motion": "O 94%; bends Si₂O₇ groups"}, {"frequency_cm-1": 429, "symmetry": "Ag", "area_percent_of_strongest": 4, "kinetic_energy_and_motion": "O 70%, Si 27%; bends Si₂O₇ groups"}, {"frequency_cm-1": 448, "symmetry": "Bg", "area_percent_of_strongest": 37, "kinetic_energy_and_motion": "O 98%; bends Si₂O₇ groups"}, {"frequency_cm-1": 491, "symmetry": "Ag", "area_percent_of_strongest": 7, "kinetic_energy_and_motion": "O 62%, Si 36%; bends Si₂O₇ groups"}, {"frequency_cm-1": 511, "symmetry": "Ag", "area_percent_of_strongest": 3, "kinetic_energy_and_motion": "O 72%, Si 27%; bends Si₂O₇ groups"}, {"frequency_cm-1": 535, "symmetry": "Bg", "area_percent_of_strongest": 7, "kinetic_energy_and_motion": "O 67%, Si 28%; bends Si₂O₇ groups"}, {"frequency_cm-1": 593, "symmetry": "Bg", "area_percent_of_strongest": 10, "kinetic_energy_and_motion": "O 88%; bends Si₂O₇ groups"}, {"frequency_cm-1": 635, "symmetry": "Ag", "area_percent_of_strongest": 20, "kinetic_energy_and_motion": "Si 64%, O 35%; stretches Si–O symmetrically"}, {"frequency_cm-1": 854, "symmetry": "Ag", "area_percent_of_strongest": 8, "kinetic_energy_and_motion": "O 87%; stretches Si–O"}, {"frequency_cm-1": 915, "symmetry": "Ag", "area_percent_of_strongest": 100, "kinetic_energy_and_motion": "O 87%; stretches Si–O symmetrically"}, {"frequency_cm-1": 964, "symmetry": "Ag", "area_percent_of_strongest": 14, "kinetic_energy_and_motion": "O 60%, Si 40%; stretches Si–O antisymmetrically"}, {"frequency_cm-1": 981, "symmetry": "Bg", "area_percent_of_strongest": 16, "kinetic_energy_and_motion": "O 59%, Si 41%; stretches Si–O antisymmetrically"}, {"frequency_cm-1": 986, "symmetry": "Ag", "area_percent_of_strongest": 26, "kinetic_energy_and_motion": "O 63%, Si 37%; stretches Si–O antisymmetrically"}, {"frequency_cm-1": 1017, "symmetry": "Ag", "area_percent_of_strongest": 3, "kinetic_energy_and_motion": "O 82%, Si 18%; stretches Si–O antisymmetrically"}, {"frequency_cm-1": 1051, "symmetry": "Bg", "area_percent_of_strongest": 29, "kinetic_energy_and_motion": "O 57%, Si 43%; stretches Si–O antisymmetrically"}], "optical_modes_by_where_symmetry_allows_them": {"Raman": "19Ag + 14Bg", "infrared": "13Au + 17Bu"}, "mean_electronic_permittivity": 3.1}, "ground_state": {"method": "r²SCAN", "program": "dft", "energy_above_hull_meV_per_atom": 6, "magnetic_order": "none"}, "notes_on_the_results": {"notes": ["In the vibration at 915 cm⁻¹, with the largest move of an atom taken as 0.1 Å, the first-order changes of length include −0.05 to +0.13 Å for Si–O (1.61 to 1.68 Å long, and changing most at 1.61) and −0.07 to 0.00 Å for Y–O (2.21 to 2.48 Å long, and changing most at 2.21).", "For the three strongest lines, the sites with at least 15% of the kinetic energy are: O4 (30%), O5 (27%) and O1 (22%) in the Ag line at 915 cm⁻¹; O3 (46%), O5 (28%) and O4 (18%) in the Bg line at 235 cm⁻¹; O2 (24%), O3 (22%), O4 (20%) and O1 (19%) in the Bg line at 448 cm⁻¹. An element's sites are numbered in the structure's order.", "A separate calculation of its harmonic spectrum, by frozen waves, found no imaginary mode at its own wavevectors.", "The remaining notes are on the crystal's structure and ground state.", "The crystal lies 6 meV per atom above another structure of this formula, a measured one (COD 2013549) in space group C2/m."]}, "run_times": {"this_property": ["r²SCAN DFPT Γ-point phonons, permittivity and Born charges with their ground state (22 atoms, 36 k-points, further k-points of its own for the field's response): 3.3 min on 4 vCPUs (Intel Xeon Platinum 8259CL).", "r²SCAN DFPT Raman tensors and χ⁽²⁾ with their ground state (22 atoms, 18 k-points, 36-point k-mesh for the density and further k-points of its own for the field's response): 57 s on 16 vCPUs (AMD EPYC).", "Together these used 28 vCPU-minutes."]}}